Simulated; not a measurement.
{"formula": "CuSiO3", "space_group": "R-3", "property": "lattice thermal conductivity", "of": {"temperature_K": 600}, "method": {"name": "the phonons' Boltzmann equation with three-phonon, four-phonon and isotope scattering but none by spins, and wave-like tunnelling between branches, on forces from r²SCAN", "program": "The DFT code, phono3py 4.13 and FourPhonon 1.3, with our own scripts for the force constants", "known_error": "In our test of r²SCAN near 300 K on 44 crystals that are bonded in three dimensions, it lay typically 13% above single crystals' measured values and 50% above polycrystals', and one in ten was off by a factor of 2. None of those was a metal or a magnet, or held hydrogen."}, "notes": ["The conductivity is a mean over directions, for the perfect lattice as it is at 0 K, whether or not that survives to this temperature.", "The force constants were fitted to the forces in 24 randomly displaced supercells, with Born charges found by perturbation theory with PBEsol+U, on the crystal as relaxed in that, with a U of 7 eV on Cu.", "The forces are those of the antiferromagnetic state that was calculated, at 0 K. Heat that the spins carry is left out, and so is their scattering of phonons. That scattering would lower the lattice's part, above all where the spins are disordered. In our test at 300 K, MnF₂, MnO and MnTe, and NiO and Fe₂O₃ with a U, came out at 0.7 to 1.4 times their measured conductivities, but Cr₂O₃ at 3.4 times.", "The strongest bonds set the cubic forces' share, which says little of a loosely held atom.", "The carriers' medians are weighted by the heat that each mode carries, and that of the free path needn't be the product of the other two. These medians follow whichever modes still carry the heat, so more scattering can raise them.", "Branches are counted from the lowest at each wavevector.", "The phonons' mesh has 189 wavevectors, and a listed mode's share of the heat is that of all its equivalent wavevectors together. The modes nearest Γ also stand for the longer waves that the mesh misses, so their shares, and those of the lowest frequencies, depend on the mesh. The four-phonon rates are sampled at random, so the lifetime and share of a mode that is scattered mostly that way can be far off.", "Tunnelling between branches is in the conductivity, and is left out of the shares of the heat and of the medians.", "The grains' walls are taken to scatter every phonon. The values by axis within one grain have the bulk crystal's tunnelling.", "An element's sites are numbered in the order in which the structure lists them.", "The heat capacity and the diffusivity too are the vibrations' alone.", "Wavevectors q are in the reciprocal axes of the conventional cell. After ≡ comes the shortest equivalent one.", "The remaining notes are on the crystal's structure and ground state.", "r²SCAN can choose the wrong magnetic order, or give one to a crystal that really has none."], "caution": "The crystal's structure or ground state is in some doubt; see the notes after the results.", "structure": {"cell": {"a": 14.459, "c": 7.736}, "sites": [["Cu", "18f", 0.0102, 0.4089, 0.4448], ["Si", "18f", 0.0423, 0.825, 0.5372], ["O", "18f", 0.0166, 0.7173, 0.4304], ["O", "18f", 0.0573, 0.5543, 0.375], ["O", "18f", 0.0707, 0.1817, 0.4155]], "relaxed_in": "r²SCAN", "starting_structure": "a measured one from the Crystallography Open Database"}, "values": {"conductivity_W_per_m_K": 3.5, "conductivity_by_axis_W_per_m_K": {"a": 3.5, "b": 3.5, "c": 3.7}, "isotopically_pure_conductivity_W_per_m_K": 3.5, "conductivity_in_100_nm_grains_W_per_m_K": 2.6, "conductivity_by_axis_within_one_100_nm_grain_W_per_m_K": {"a": 2.6, "b": 2.6, "c": 2.7}, "frequency_below_which_heat_is_carried_in_100_nm_grains_cm-1": {"50%": 63, "90%": 226}, "percent_of_heat_by_the_lowest_three_branches_in_100_nm_grains": 60, "lattice_thermal_diffusivity_mm2_per_s": 1.5, "isochoric_heat_capacity_MJ_per_m3_K": 2.32, "heat_carriers": {"median_free_path_nm": 31, "median_speed_km_per_s": 3.2, "median_lifetime_ps": 9.0, "percent_of_heat_capacity_that_carries_half_the_heat": 0.43}, "frequency_below_which_heat_is_carried_cm-1": {"50%": 56, "90%": 178}, "percent_of_heat_by_frequency_cm-1": {"0 to 50": 46, "50 to 100": 29, "100 to 150": 10, "150 to 200": 6, "200 to 250": 2, "250 to 300": 1, "over 300": 5}, "percent_of_heat_by_branch": {"1": 30, "2": 27, "3": 14, "4": 2, "5": 2, "6": 2, "7 to 90": 23}, "modes_that_carry_the_most_heat": [{"branch": 1, "at": "q = (1/3, 0, 0)", "equivalent_wavevectors": 6, "frequency_cm-1": 30, "speed_km_per_s": 4.2, "lifetime_ps": 25, "percent_of_heat": 9.1}, {"branch": 2, "at": "q = (1/3, 0, 0)", "equivalent_wavevectors": 6, "frequency_cm-1": 33, "speed_km_per_s": 4.3, "lifetime_ps": 25, "percent_of_heat": 9.1}, {"branch": 3, "at": "q = (1/3, 0, 0)", "equivalent_wavevectors": 6, "frequency_cm-1": 58, "speed_km_per_s": 5.3, "lifetime_ps": 9.8, "percent_of_heat": 5.5}, {"branch": 3, "at": "q = (0, 0, 1/7)", "equivalent_wavevectors": 2, "frequency_cm-1": 40, "speed_km_per_s": 6.3, "lifetime_ps": 22, "percent_of_heat": 3.9}, {"branch": 2, "at": "q = (1/3, 0, 1/7)", "equivalent_wavevectors": 6, "frequency_cm-1": 36, "speed_km_per_s": 3.5, "lifetime_ps": 19, "percent_of_heat": 3.7}, {"branch": 1, "at": "q = (0, 1/3, 1/7)", "equivalent_wavevectors": 6, "frequency_cm-1": 41, "speed_km_per_s": 3.5, "lifetime_ps": 18, "percent_of_heat": 3.6}, {"branch": 2, "at": "q = (0, 1/3, 1/7)", "equivalent_wavevectors": 6, "frequency_cm-1": 44, "speed_km_per_s": 3.8, "lifetime_ps": 13, "percent_of_heat": 2.9}, {"branch": 3, "at": "q = (0, 1/3, 1/7)", "equivalent_wavevectors": 6, "frequency_cm-1": 64, "speed_km_per_s": 4.9, "lifetime_ps": 6.9, "percent_of_heat": 2.7}], "heat_capacity_weighted_anharmonic_linewidth_percent_of_frequency": 2.6, "cubic_forces_at_classical_thermal_displacements_percent_of_harmonic": 20, "four_phonon_percent_of_heat_carrying_phonons_scattering": 25, "tunnelling_percent_of_conductivity": 19}, "ground_state": {"method": "r²SCAN", "program": "dft", "energy_above_hull_meV_per_atom": 50, "magnetic_order": "antiferromagnetic"}, "notes_on_the_results": {"notes": ["The conductivity would be 29% higher without four-phonon scattering, and unchanged in the relaxation-time approximation.", "Our own correction for the longest sound waves, which phono3py's mesh samples poorly, gives 15% of the conductivity.", "Tunnelling isn't calculated again for the mean values without four-phonon scattering, with one isotope of each element and in grains, but is held at 0.67 W/(m K).", "By the fitted force constants, the lowest optical mode at Γ is 88 cm⁻¹, with 49% of its kinetic energy on O (20% on O1 and 20% on O2), 32% on Cu and 20% on Si; and the lowest mode of the waves that double the cell, at q = (0, 1/2, 1) ≡ (1/2, 1/2, 0), is 48 cm⁻¹, with 46% of its kinetic energy on Cu, 37% on O (15% on O1 and 11% on O2) and 17% on Si.", "A separate calculation of its harmonic spectrum, by frozen waves, found no imaginary mode at its own wavevectors.", "The remaining notes are on the crystal's structure and ground state.", "Without a U, the gap in r²SCAN of a compound with moments on an open d shell can be several times too narrow."]}, "run_times": {"this_property": ["Drawing of randomly displaced supercells: 4 s on 4 vCPUs (Intel Xeon).", "r²SCAN single point, 28 runs (spin-polarised): from 82 s (240 atoms, 2 k-points) to 7.6 min (300 atoms, 2×2×2 k-mesh) on 16 vCPUs, summing to 79 min.", "PBEsol+U single point, 3 runs (60 atoms, spin-polarised): from 17 s (3×3×3 k-mesh) to 32 s (54 k-points) on 16 vCPUs (AMD EPYC), summing to 68 s.", "PBEsol+U search for the lowest filling of the orbitals (60 atoms, 4 k-points, spin-polarised, light settings): 29 s on 4 vCPUs (AMD EPYC).", "PBEsol+U relaxation (60 atoms, 3×3×3 k-mesh, spin-polarised, 6 steps): 34 s on 16 vCPUs (AMD EPYC).", "PBEsol+U single point with band energies, 2 runs (60 atoms, 54 k-points, spin-polarised): 35 s (bands at 6 k-points) and 91 s (bands at 39 k-points) on 16 vCPUs (AMD EPYC).", "PBEsol+U DFPT permittivity and Born charges with their ground state (60 atoms, 3×3×3 k-mesh, 4×4×4 k-mesh for the field's response in a reduced basis, spin-polarised): 17 min on 32 vCPUs (AMD EPYC).", "phono3py and FourPhonon, phonon Boltzmann transport with three-phonon scattering and randomly sampled four-phonon processes, after a fit of force constants to given forces (30 atoms, 189 three-phonon q-points): 5.6 min on 16 vCPUs (Intel Xeon).", "Together these used 33 vCPU-hours."]}}